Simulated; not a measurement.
{"material": "amorphous Si₀.₆B₀.₄O₀.₇₂N₀.₇₂ on GaN", "family": "amorphous insulators on GaN and silicon carbide", "design": {"channel": "GaN", "host": "Si", "guest": "B", "share": 0.4, "nitrogen": 0.5}, "what": "one periodic stack of amorphous Si₀.₆B₀.₄O₀.₇₂N₀.₇₂ and GaN(0001), with two interfaces", "formula": "Ga120B23H18N165O44Si34", "method": "Quenched from the melt with the learned potential PET-MAD, and partly relaxed in r²SCAN with the channel's inner planes held. The barriers use this stack's line-up, HSE06 edges for the channel, and dielectric-dependent PBE0 edges for the vibrating glass. The channel is two mirrored halves, whose backs are capped with hydrogen and face each other across a gap.", "check_against_measurements": {"summary": "Barriers for holes were compared with 18 photoemission values from three groups, mostly of simple oxides on GaN. A change of insulator within one group's values was 0.63 eV off, against 1.03 eV for predicting no change, but among the metal oxides alone it was hardly better than predicting no change. Barriers for electrons failed the same check (1.6 eV off, no better than no change), and oxynitrides, the interface's own dipole and the other properties are unchecked.", "properties": {"barrier for holes": {"bar": "missed, with an error in a change of 0.63 eV, where 0.5 was allowed and predicting no change gives 1.03", "least_change_taken_as_resolved": "0.65 eV"}}, "failed": {"barrier for electrons": "an error in a change of 1.63 eV, against a bar of 0.50 and 1.60 for predicting no change"}}, "known_limit": "Against 12 measured cases on GaN and SiC, ten of this method's conduction edges were within about 0.8 eV, as often high as low. MgO's was about 3 eV too low, and that of an oxide of Al and Ti 1.5 eV too high. So a change in the barrier for electrons between insulators was no better than predicting none.", "caveats": ["By our own rule, a cell is partly crystallised if its cations' strongest Bragg peak is over half a perfect crystal's. Glassy ones have 0.15 to 0.4 of it, and some lie between.", "The hybrid's gaps of these glasses can miss those of real films by about 2 eV either way. Silica's is 9.9 eV against a measured 8.9 (Afanas'ev and Stesmans, 2000), and MgO's barriers on GaN are 2.3 eV for holes and 0.1 for electrons, against a measured 1.2 and 2.8 (Supardan and colleagues, 2019)."], "against_photoemission": "This very pair wasn't compared. In the check's SiO₂ on GaN, the barrier for holes is within 0.1 eV of the median of 2 series of measurements (whose values span 1.2 eV). In the check's Si₃N₄ on GaN, the barrier for holes is 0.53 eV above one group's measured value. Nitrogen moves the valence edge, and this design may miss by another amount.", "quench_ps": 13.8, "partly_crystallised": false, "strongest_bragg_peak_of_the_cations": 0.197, "barriers_ev": {"electrons": 3.576, "holes": 0.002}, "r2scan_gap_at_one_k_point_ev": 0.46, "largest_force_left_ev_angstrom": 0.139, "structure_from_learned_potential": {"lattice_angstrom": [[9.567, 5.524, 0.0], [-9.567, 5.524, 0.0], [0.0, 0.0, 46.767]], "sites_fractional": [["Ga", 0.998, 0.4953, 0.5984], ["Ga", 0.1777, 0.8316, 0.5991], ["Ga", 0.9964, 0.0047, 0.6], ["Ga", 0.1742, 0.3452, 0.6012], ["Ga", 0.3357, 0.6775, 0.5987], ["Ga", 0.3471, 0.1764, 0.6049], ["Ga", 0.5083, 0.5035, 0.603], ["Ga", 0.6795, 0.8585, 0.5979], ["Ga", 0.5102, 0.0134, 0.6016], ["Ga", 0.6671, 0.3313, 0.5941], ["Ga", 0.8386, 0.6756, 0.6013], ["Ga", 0.8356, 0.1571, 0.5968], ["N", 0.1623, 0.6618, 0.5843], ["N", 0.338, 0.0065, 0.5885], ["N", 0.1745, 0.1729, 0.5906], ["N", 0.3453, 0.5113, 0.5876], ["N", 0.5047, 0.8436, 0.5868], ["N", 0.5035, 0.3386, 0.5857], ["N", 0.671, 0.6776, 0.5888], ["N", 0.8441, 0.0032, 0.58], ["N", 0.6763, 0.1717, 0.5837], ["N", 0.833, 0.5051, 0.5876], ["N", 0.0097, 0.8392, 0.5886], ["N", 0.0013, 0.3298, 0.586], ["Ga", 0.1662, 0.6662, 0.5432], ["Ga", 0.3346, 0.002, 0.5453], ["Ga", 0.1679, 0.1675, 0.5459], ["Ga", 0.3354, 0.5016, 0.545], ["Ga", 0.501, 0.8351, 0.5444], ["Ga", 0.4985, 0.3338, 0.5439], ["Ga", 0.6666, 0.6678, 0.5454], ["Ga", 0.8344, 0.0001, 0.5409], ["Ga", 0.6676, 0.166, 0.5427], ["Ga", 0.8343, 0.5018, 0.544], ["Ga", 0.0012, 0.8347, 0.545], ["Ga", 0.0003, 0.3321, 0.5441], ["N", 0.0, 0.5, 0.5307], ["N", 0.1667, 0.8333, 0.5307], ["N", 0.0, 0.0, 0.5307], ["N", 0.1667, 0.3333, 0.5307], ["N", 0.3333, 0.6667, 0.5307], ["N", 0.3333, 0.1667, 0.5307], ["N", 0.5, 0.5, 0.5307], ["N", 0.6667, 0.8333, 0.5307], ["N", 0.5, 0.0, 0.5307], ["N", 0.6667, 0.3333, 0.5307], ["N", 0.8333, 0.6667, 0.5307], ["N", 0.8333, 0.1667, 0.5307], ["Ga", 0.0, 0.5, 0.4889], ["Ga", 0.1667, 0.8333, 0.4889], ["Ga", 0.0, 0.0, 0.4889], ["Ga", 0.1667, 0.3333, 0.4889], ["Ga", 0.3333, 0.6667, 0.4889], ["Ga", 0.3333, 0.1667, 0.4889], ["Ga", 0.5, 0.5, 0.4889], ["Ga", 0.6667, 0.8333, 0.4889], ["Ga", 0.5, 0.0, 0.4889], ["Ga", 0.6667, 0.3333, 0.4889], ["Ga", 0.8333, 0.6667, 0.4889], ["Ga", 0.8333, 0.1667, 0.4889], ["N", 0.1667, 0.6667, 0.4752], ["N", 0.3333, 1.0, 0.4752], ["N", 0.1667, 0.1667, 0.4752], ["N", 0.3333, 0.5, 0.4752], ["N", 0.5, 0.8333, 0.4752], ["N", 0.5, 0.3333, 0.4752], ["N", 0.6667, 0.6667, 0.4752], ["N", 0.8333, 1.0, 0.4752], ["N", 0.6667, 0.1667, 0.4752], ["N", 0.8333, 0.5, 0.4752], ["N", 0.0, 0.8333, 0.4752], ["N", 1.0, 0.3333, 0.4752], ["Ga", 0.1667, 0.6667, 0.4333], ["Ga", 0.3333, 1.0, 0.4333], ["Ga", 0.1667, 0.1667, 0.4333], ["Ga", 0.3333, 0.5, 0.4333], ["Ga", 0.5, 0.8333, 0.4333], ["Ga", 0.5, 0.3333, 0.4333], ["Ga", 0.6667, 0.6667, 0.4333], ["Ga", 0.8333, 1.0, 0.4333], ["Ga", 0.6667, 0.1667, 0.4333], ["Ga", 0.8333, 0.5, 0.4333], ["Ga", 0.0, 0.8333, 0.4333], ["Ga", 1.0, 0.3333, 0.4333], ["N", 0.0, 0.5, 0.4197], ["N", 0.1667, 0.8333, 0.4197], ["N", 0.0, 0.0, 0.4197], ["N", 0.1667, 0.3333, 0.4197], ["N", 0.3333, 0.6667, 0.4197], ["N", 0.3333, 0.1667, 0.4197], ["N", 0.5, 0.5, 0.4197], ["N", 0.6667, 0.8333, 0.4197], ["N", 0.5, 0.0, 0.4197], ["N", 0.6667, 0.3333, 0.4197], ["N", 0.8333, 0.6667, 0.4197], ["N", 0.8333, 0.1667, 0.4197], ["Ga", 0.0, 0.5, 0.3778], ["Ga", 0.1667, 0.8333, 0.3778], ["Ga", 0.0, 0.0, 0.3778], ["Ga", 0.1667, 0.3333, 0.3778], ["Ga", 0.3333, 0.6667, 0.3778], ["Ga", 0.3333, 0.1667, 0.3778], ["Ga", 0.5, 0.5, 0.3778], ["Ga", 0.6667, 0.8333, 0.3778], ["Ga", 0.5, 0.0, 0.3778], ["Ga", 0.6667, 0.3333, 0.3778], ["Ga", 0.8333, 0.6667, 0.3778], ["Ga", 0.8333, 0.1667, 0.3778], ["N", 0.1667, 0.6667, 0.3641], ["N", 0.3333, 1.0, 0.3641], ["N", 0.1667, 0.1667, 0.3641], ["N", 0.3333, 0.5, 0.3641], ["N", 0.5, 0.8333, 0.3641], ["N", 0.5, 0.3333, 0.3641], ["N", 0.6667, 0.6667, 0.3641], ["N", 0.8333, 1.0, 0.3641], ["N", 0.6667, 0.1667, 0.3641], ["N", 0.8333, 0.5, 0.3641], ["N", 0.0, 0.8333, 0.3641], ["N", 1.0, 0.3333, 0.3641], ["H", 0.3333, 1.0, 0.3423], ["H", 0.1667, 0.1667, 0.3423], ["H", 0.3333, 0.5, 0.3423], ["H", 0.5, 0.8333, 0.3423], ["H", 0.6667, 0.6667, 0.3423], ["H", 0.6667, 0.1667, 0.3423], ["H", 0.8333, 0.5, 0.3423], ["H", 0.0, 0.8333, 0.3423], ["H", 1.0, 0.3333, 0.3423], ["Ga", 0.0007, 0.501, 0.0009], ["Ga", 0.1652, 0.8309, 0.9971], ["Ga", 0.9997, 0.0028, 0.0007], ["Ga", 0.1849, 0.3401, 0.0012], ["Ga", 0.3264, 0.6625, 0.0043], ["Ga", 0.3307, 0.16, 0.9987], ["Ga", 0.477, 0.4818, 0.9987], ["Ga", 0.6603, 0.8249, 0.0015], ["Ga", 0.5039, 0.9993, 0.0005], ["Ga", 0.6645, 0.3273, 0.9988], ["Ga", 0.8342, 0.663, 0.0062], ["Ga", 0.8388, 0.1769, 0.9982], ["N", 0.1636, 0.6717, 0.0154], ["N", 0.3348, 0.9964, 0.013], ["N", 0.1672, 0.1658, 0.015], ["N", 0.3379, 0.5055, 0.0179], ["N", 0.4986, 0.8291, 0.0142], ["N", 0.4985, 0.3289, 0.0124], ["N", 0.6593, 0.6556, 0.0105], ["N", 0.8271, 0.9984, 0.0117], ["N", 0.6687, 0.1659, 0.0142], ["N", 0.8296, 0.4944, 0.0142], ["N", 0.9986, 0.8322, 0.014], ["N", 0.0126, 0.3383, 0.0134], ["Ga", 0.1659, 0.6682, 0.0562], ["Ga", 0.3333, 0.9996, 0.0548], ["Ga", 0.1676, 0.1673, 0.0559], ["Ga", 0.3335, 0.5, 0.0577], ["Ga", 0.4994, 0.8333, 0.0562], ["Ga", 0.4996, 0.332, 0.0547], ["Ga", 0.6639, 0.6645, 0.0558], ["Ga", 0.8333, 0.0013, 0.0549], ["Ga", 0.6672, 0.1666, 0.0554], ["Ga", 0.8328, 0.4972, 0.0562], ["Ga", 0.0025, 0.8348, 0.056], ["Ga", 0.0024, 0.334, 0.0552], ["N", 0.0, 0.5, 0.0692], ["N", 0.1667, 0.8333, 0.0692], ["N", 0.0, 0.0, 0.0692], ["N", 0.1667, 0.3333, 0.0692], ["N", 0.3333, 0.6667, 0.0692], ["N", 0.3333, 0.1667, 0.0692], ["N", 0.5, 0.5, 0.0692], ["N", 0.6667, 0.8333, 0.0692], ["N", 0.5, 0.0, 0.0692], ["N", 0.6667, 0.3333, 0.0692], ["N", 0.8333, 0.6667, 0.0692], ["N", 0.8333, 0.1667, 0.0692], ["Ga", 0.0, 0.5, 0.1111], ["Ga", 0.1667, 0.8333, 0.1111], ["Ga", 0.0, 0.0, 0.1111], ["Ga", 0.1667, 0.3333, 0.1111], ["Ga", 0.3333, 0.6667, 0.1111], ["Ga", 0.3333, 0.1667, 0.1111], ["Ga", 0.5, 0.5, 0.1111], ["Ga", 0.6667, 0.8333, 0.1111], ["Ga", 0.5, 0.0, 0.1111], ["Ga", 0.6667, 0.3333, 0.1111], ["Ga", 0.8333, 0.6667, 0.1111], ["Ga", 0.8333, 0.1667, 0.1111], ["N", 0.1667, 0.6667, 0.1248], ["N", 0.3333, 1.0, 0.1248], ["N", 0.1667, 0.1667, 0.1248], ["N", 0.3333, 0.5, 0.1248], ["N", 0.5, 0.8333, 0.1248], ["N", 0.5, 0.3333, 0.1248], ["N", 0.6667, 0.6667, 0.1248], ["N", 0.8333, 1.0, 0.1248], ["N", 0.6667, 0.1667, 0.1248], ["N", 0.8333, 0.5, 0.1248], ["N", 0.0, 0.8333, 0.1248], ["N", 1.0, 0.3333, 0.1248], ["Ga", 0.1667, 0.6667, 0.1666], ["Ga", 0.3333, 1.0, 0.1666], ["Ga", 0.1667, 0.1667, 0.1666], ["Ga", 0.3333, 0.5, 0.1666], ["Ga", 0.5, 0.8333, 0.1666], ["Ga", 0.5, 0.3333, 0.1666], ["Ga", 0.6667, 0.6667, 0.1666], ["Ga", 0.8333, 1.0, 0.1666], ["Ga", 0.6667, 0.1667, 0.1666], ["Ga", 0.8333, 0.5, 0.1666], ["Ga", 0.0, 0.8333, 0.1666], ["Ga", 1.0, 0.3333, 0.1666], ["N", 0.0, 0.5, 0.1803], ["N", 0.1667, 0.8333, 0.1803], ["N", 0.0, 0.0, 0.1803], ["N", 0.1667, 0.3333, 0.1803], ["N", 0.3333, 0.6667, 0.1803], ["N", 0.3333, 0.1667, 0.1803], ["N", 0.5, 0.5, 0.1803], ["N", 0.6667, 0.8333, 0.1803], ["N", 0.5, 0.0, 0.1803], ["N", 0.6667, 0.3333, 0.1803], ["N", 0.8333, 0.6667, 0.1803], ["N", 0.8333, 0.1667, 0.1803], ["Ga", 0.0, 0.5, 0.2221], ["Ga", 0.1667, 0.8333, 0.2221], ["Ga", 0.0, 0.0, 0.2221], ["Ga", 0.1667, 0.3333, 0.2221], ["Ga", 0.3333, 0.6667, 0.2221], ["Ga", 0.3333, 0.1667, 0.2221], ["Ga", 0.5, 0.5, 0.2221], ["Ga", 0.6667, 0.8333, 0.2221], ["Ga", 0.5, 0.0, 0.2221], ["Ga", 0.6667, 0.3333, 0.2221], ["Ga", 0.8333, 0.6667, 0.2221], ["Ga", 0.8333, 0.1667, 0.2221], ["N", 0.1667, 0.6667, 0.2358], ["N", 0.3333, 1.0, 0.2358], ["N", 0.1667, 0.1667, 0.2358], ["N", 0.3333, 0.5, 0.2358], ["N", 0.5, 0.8333, 0.2358], ["N", 0.5, 0.3333, 0.2358], ["N", 0.6667, 0.6667, 0.2358], ["N", 0.8333, 1.0, 0.2358], ["N", 0.6667, 0.1667, 0.2358], ["N", 0.8333, 0.5, 0.2358], ["N", 0.0, 0.8333, 0.2358], ["N", 1.0, 0.3333, 0.2358], ["H", 0.3333, 1.0, 0.2576], ["H", 0.1667, 0.1667, 0.2576], ["H", 0.3333, 0.5, 0.2576], ["H", 0.5, 0.8333, 0.2576], ["H", 0.6667, 0.6667, 0.2576], ["H", 0.6667, 0.1667, 0.2576], ["H", 0.8333, 0.5, 0.2576], ["H", 0.0, 0.8333, 0.2576], ["H", 1.0, 0.3333, 0.2576], ["Si", 0.1393, 0.5831, 0.9472], ["N", 0.8597, 0.2483, 0.9616], ["O", 0.2615, 0.591, 0.9687], ["N", 0.4629, 0.0967, 0.6853], ["Si", 0.0868, 0.9733, 0.7088], ["Si", 0.9703, 0.7382, 0.6675], ["O", 0.7095, 0.9069, 0.8364], ["N", 0.4563, 0.2838, 0.8401], ["B", 0.177, 0.7311, 0.787], ["O", 0.5422, 0.4689, 0.8756], ["B", 0.2172, 0.8483, 0.932], ["O", 0.8914, 0.8692, 0.9173], ["B", 0.9765, 0.1811, 0.8544], ["O", 0.2529, 0.217, 0.8103], ["O", 0.1236, 0.8762, 0.7284], ["O", 0.0967, 0.2776, 0.8695], ["Si", 0.6644, 0.3984, 0.7708], ["O", 0.7933, 0.3584, 0.6919], ["O", 0.9965, 0.8826, 0.6814], ["N", 0.1672, 0.878, 0.9578], ["B", 0.8566, 0.5153, 0.8147], ["Si", 0.2768, 0.4506, 0.9373], ["B", 0.8142, 0.2859, 0.8401], ["Si", 0.9508, 0.2825, 0.9295], ["Si", 0.8664, 0.93, 0.7476], ["O", 0.1935, 0.4092, 0.638], ["O", 0.3045, 0.7766, 0.6301], ["N", 0.6504, 0.6651, 0.9119], ["O", 0.6754, 0.3212, 0.9599], ["N", 0.7062, 0.4541, 0.735], ["N", 0.2679, 0.306, 0.9205], ["O", 0.7619, 0.982, 0.9433], ["N", 0.8985, 0.8194, 0.8199], ["N", 0.8769, 0.3924, 0.8146], ["N", 0.5721, 0.0984, 0.6381], ["Si", 0.8537, 0.25, 0.6892], ["O", 0.4378, 0.7329, 0.8232], ["O", 0.2527, 0.9415, 0.9099], ["Si", 0.4056, 0.6312, 0.8506], ["O", 0.5746, 0.7516, 0.9561], ["Si", 0.1036, 0.4997, 0.7491], ["O", 0.1317, 0.388, 0.8164], ["N", 0.5673, 0.0211, 0.7352], ["N", 0.118, 0.5853, 0.7818], ["N", 0.8509, 0.7859, 0.7596], ["O", 0.2209, 0.1069, 0.6953], ["B", 0.5745, 0.598, 0.885], ["N", 0.5806, 0.9347, 0.6797], ["N", 0.6429, 0.1834, 0.8345], ["Si", 0.6623, 0.6157, 0.6608], ["Si", 0.1028, 0.4577, 0.6567], ["Si", 0.0272, 0.7846, 0.8319], ["N", 0.4815, 0.3296, 0.7706], ["O", 0.6725, 0.5956, 0.6947], ["N", 0.9843, 0.1533, 0.9165], ["O", 0.8338, 0.3551, 0.8669], ["N", 0.8589, 0.191, 0.7224], ["Si", 0.2301, 0.9877, 0.8791], ["O", 0.6078, 0.251, 0.8879], ["O", 0.7271, 0.8933, 0.7202], ["Si", 0.2798, 0.9122, 0.7381], ["N", 0.2025, 0.6221, 0.6723], ["B", 0.4573, 0.4069, 0.852], ["N", 0.3258, 0.8414, 0.7103], ["N", 0.8141, 0.3077, 0.9175], ["O", 0.918, 0.6216, 0.6913], ["Si", 0.2999, 0.6799, 0.7028], ["N", 0.8351, 0.7102, 0.6435], ["Si", 0.1374, 0.2092, 0.8967], ["B", 0.7862, 0.7756, 0.9013], ["B", 0.4816, 0.1303, 0.6553], ["O", 0.1866, 0.105, 0.8837], ["O", 0.0184, 0.3392, 0.6803], ["B", 0.4105, 0.1751, 0.7666], ["O", 0.9911, 0.5206, 0.7305], ["N", 0.7709, 0.0199, 0.63], ["O", 0.8826, 0.2019, 0.8405], ["B", 0.2985, 0.2664, 0.9481], ["Si", 0.0222, 0.4159, 0.7981], ["N", 0.5371, 0.4769, 0.6435], ["Si", 0.5287, 0.1912, 0.8577], ["Si", 0.5763, 0.4671, 0.7159], ["N", 0.8766, 0.9713, 0.6346], ["N", 0.7632, 0.5378, 0.7948], ["O", 0.9945, 0.4815, 0.6371], ["O", 0.5324, 0.9783, 0.9625], ["Si", 0.6136, 0.8119, 0.6924], ["O", 0.9418, 0.616, 0.834], ["N", 0.4732, 0.339, 0.6916], ["O", 0.8062, 0.7836, 0.8724], ["Si", 0.3599, 0.7173, 0.9065], ["B", 0.7683, 0.291, 0.9476], ["B", 0.4721, 0.342, 0.6592], ["O", 0.1018, 0.8629, 0.8613], ["N", 0.4193, 0.2112, 0.6434], ["Si", 0.5862, 0.1204, 0.8017], ["B", 0.9208, 0.2053, 0.7508], ["B", 0.2809, 0.9358, 0.7943], ["O", 0.6577, 0.2464, 0.7776], ["N", 0.024, 0.0053, 0.9613], ["B", 0.1587, 0.0072, 0.957], ["N", 0.8379, 0.0578, 0.7631], ["O", 0.3787, 0.0443, 0.8622], ["B", 0.3657, 0.2028, 0.817], ["B", 0.3949, 0.5714, 0.7259], ["N", 0.367, 0.104, 0.7399], ["O", 0.3342, 0.4382, 0.7809], ["N", 0.1133, 0.4325, 0.9309], ["N", 0.014, 0.3359, 0.7647], ["Si", 0.721, 0.0397, 0.736], ["N", 0.33, 0.3892, 0.9674], ["Si", 0.7878, 0.7215, 0.7914], ["N", 0.4633, 0.4975, 0.7372], ["N", 0.2284, 0.7244, 0.9253], ["O", 0.9613, 0.0481, 0.8539], ["Si", 0.8428, 0.8922, 0.8455], ["N", 0.4032, 0.5981, 0.921], ["N", 0.6775, 0.7766, 0.6621], ["O", 0.643, 0.7385, 0.7948], ["N", 0.2535, 0.5549, 0.7298], ["O", 0.0004, 0.0251, 0.7271], ["N", 0.287, 0.8539, 0.7705], ["N", 0.1638, 0.8225, 0.809], ["O", 0.5122, 0.8643, 0.912], ["Si", 0.5956, 0.8409, 0.8112], ["B", 0.4224, 0.4203, 0.7635], ["N", 0.3875, 0.0947, 0.7969], ["Si", 0.8518, 0.4903, 0.7136], ["N", 0.4582, 0.6769, 0.7035], ["B", 0.5488, 0.6677, 0.9307], ["Si", 0.6897, 0.0677, 0.6573], ["B", 0.753, 0.3075, 0.8906], ["Si", 0.9162, 0.0034, 0.9359], ["Si", 0.3834, 0.1696, 0.704], ["Si", 0.5937, 0.9062, 0.9428], ["Si", 0.2677, 0.3739, 0.8123], ["B", 0.2095, 0.7233, 0.6516], ["O", 0.1106, 0.7688, 0.6493], ["O", 0.5791, 0.97, 0.7967], ["O", 0.3134, 0.6673, 0.8731], ["N", 0.375, 0.4652, 0.8401], ["O", 0.5464, 0.6826, 0.8688], ["N", 0.2863, 0.1411, 0.9587], ["B", 0.8102, 0.8391, 0.6478], ["O", 0.0073, 0.5687, 0.9643], ["Si", 0.4927, 0.9796, 0.7035]]}, "structure_after_r2scan": {"lattice_angstrom": [[9.567, 5.524, 0.0], [-9.567, 5.524, 0.0], [0.0, 0.0, 46.767]], "sites_fractional": [["Ga", 0.9947, 0.4931, 0.5983], ["Ga", 0.1746, 0.8293, 0.6003], ["Ga", 0.9928, 0.0024, 0.6005], ["Ga", 0.1714, 0.3441, 0.601], ["Ga", 0.3324, 0.6757, 0.5994], ["Ga", 0.3432, 0.1755, 0.6044], ["Ga", 0.5054, 0.5014, 0.6028], ["Ga", 0.6767, 0.8574, 0.5984], ["Ga", 0.5069, 0.0125, 0.6016], ["Ga", 0.6633, 0.3256, 0.5965], ["Ga", 0.8347, 0.6729, 0.6013], ["Ga", 0.8329, 0.1563, 0.5969], ["N", 0.1598, 0.6602, 0.5844], ["N", 0.3348, 0.0046, 0.5883], ["N", 0.1709, 0.1715, 0.5902], ["N", 0.3429, 0.5103, 0.5874], ["N", 0.5017, 0.8423, 0.587], ["N", 0.5027, 0.337, 0.5856], ["N", 0.6684, 0.6767, 0.5884], ["N", 0.8419, 0.002, 0.5801], ["N", 0.6741, 0.1693, 0.5834], ["N", 0.8287, 0.5018, 0.5876], ["N", 0.0068, 0.8375, 0.5886], ["N", 0.999, 0.3283, 0.5856], ["Ga", 0.1659, 0.6661, 0.5435], ["Ga", 0.3338, 0.0014, 0.5456], ["Ga", 0.1673, 0.1672, 0.5462], ["Ga", 0.3353, 0.5017, 0.5452], ["Ga", 0.5006, 0.835, 0.5447], ["Ga", 0.4993, 0.3337, 0.5443], ["Ga", 0.6662, 0.6678, 0.5456], ["Ga", 0.8343, 0.0001, 0.5411], ["Ga", 0.6677, 0.1664, 0.5429], ["Ga", 0.8327, 0.5007, 0.5446], ["Ga", 0.0011, 0.8346, 0.5454], ["Ga", 0.9999, 0.3318, 0.5442], ["N", 0.0, 0.5, 0.5307], ["N", 0.1667, 0.8333, 0.5307], ["N", 0.0, 0.0, 0.5307], ["N", 0.1667, 0.3333, 0.5307], ["N", 0.3333, 0.6667, 0.5307], ["N", 0.3333, 0.1667, 0.5307], ["N", 0.5, 0.5, 0.5307], ["N", 0.6667, 0.8333, 0.5307], ["N", 0.5, 0.0, 0.5307], ["N", 0.6667, 0.3333, 0.5307], ["N", 0.8333, 0.6667, 0.5307], ["N", 0.8333, 0.1667, 0.5307], ["Ga", 0.0, 0.5, 0.4889], ["Ga", 0.1667, 0.8333, 0.4889], ["Ga", 0.0, 0.0, 0.4889], ["Ga", 0.1667, 0.3333, 0.4889], ["Ga", 0.3333, 0.6667, 0.4889], ["Ga", 0.3333, 0.1667, 0.4889], ["Ga", 0.5, 0.5, 0.4889], ["Ga", 0.6667, 0.8333, 0.4889], ["Ga", 0.5, 0.0, 0.4889], ["Ga", 0.6667, 0.3333, 0.4889], ["Ga", 0.8333, 0.6667, 0.4889], ["Ga", 0.8333, 0.1667, 0.4889], ["N", 0.1667, 0.6667, 0.4752], ["N", 0.3333, 1.0, 0.4752], ["N", 0.1667, 0.1667, 0.4752], ["N", 0.3333, 0.5, 0.4752], ["N", 0.5, 0.8333, 0.4752], ["N", 0.5, 0.3333, 0.4752], ["N", 0.6667, 0.6667, 0.4752], ["N", 0.8333, 1.0, 0.4752], ["N", 0.6667, 0.1667, 0.4752], ["N", 0.8333, 0.5, 0.4752], ["N", 0.0, 0.8333, 0.4752], ["N", 1.0, 0.3333, 0.4752], ["Ga", 0.1667, 0.6667, 0.4333], ["Ga", 0.3333, 1.0, 0.4333], ["Ga", 0.1667, 0.1667, 0.4333], ["Ga", 0.3333, 0.5, 0.4333], ["Ga", 0.5, 0.8333, 0.4333], ["Ga", 0.5, 0.3333, 0.4333], ["Ga", 0.6667, 0.6667, 0.4333], ["Ga", 0.8333, 1.0, 0.4333], ["Ga", 0.6667, 0.1667, 0.4333], ["Ga", 0.8333, 0.5, 0.4333], ["Ga", 0.0, 0.8333, 0.4333], ["Ga", 1.0, 0.3333, 0.4333], ["N", 0.0, 0.5, 0.4197], ["N", 0.1667, 0.8333, 0.4197], ["N", 0.0, 0.0, 0.4197], ["N", 0.1667, 0.3333, 0.4197], ["N", 0.3333, 0.6667, 0.4197], ["N", 0.3333, 0.1667, 0.4197], ["N", 0.5, 0.5, 0.4197], ["N", 0.6667, 0.8333, 0.4197], ["N", 0.5, 0.0, 0.4197], ["N", 0.6667, 0.3333, 0.4197], ["N", 0.8333, 0.6667, 0.4197], ["N", 0.8333, 0.1667, 0.4197], ["Ga", 0.0, 0.5, 0.3778], ["Ga", 0.1667, 0.8333, 0.3778], ["Ga", 0.0, 0.0, 0.3778], ["Ga", 0.1667, 0.3333, 0.3778], ["Ga", 0.3333, 0.6667, 0.3778], ["Ga", 0.3333, 0.1667, 0.3778], ["Ga", 0.5, 0.5, 0.3778], ["Ga", 0.6667, 0.8333, 0.3778], ["Ga", 0.5, 0.0, 0.3778], ["Ga", 0.6667, 0.3333, 0.3778], ["Ga", 0.8333, 0.6667, 0.3778], ["Ga", 0.8333, 0.1667, 0.3778], ["N", 0.1667, 0.6667, 0.3641], ["N", 0.3333, 1.0, 0.3641], ["N", 0.1667, 0.1667, 0.3641], ["N", 0.3333, 0.5, 0.3641], ["N", 0.5, 0.8333, 0.3641], ["N", 0.5, 0.3333, 0.3641], ["N", 0.6667, 0.6667, 0.3641], ["N", 0.8333, 1.0, 0.3641], ["N", 0.6667, 0.1667, 0.3641], ["N", 0.8333, 0.5, 0.3641], ["N", 0.0, 0.8333, 0.3641], ["N", 1.0, 0.3333, 0.3641], ["H", 0.3333, 1.0, 0.3423], ["H", 0.1667, 0.1667, 0.3423], ["H", 0.3333, 0.5, 0.3423], ["H", 0.5, 0.8333, 0.3423], ["H", 0.6667, 0.6667, 0.3423], ["H", 0.6667, 0.1667, 0.3423], ["H", 0.8333, 0.5, 0.3423], ["H", 0.0, 0.8333, 0.3423], ["H", 1.0, 0.3333, 0.3423], ["Ga", 0.9981, 0.4988, 0.0004], ["Ga", 0.1622, 0.8279, 0.9968], ["Ga", 0.9971, 0.0011, 0.0001], ["Ga", 0.1813, 0.3378, 0.0002], ["Ga", 0.323, 0.6594, 0.003], ["Ga", 0.3276, 0.1564, 0.998], ["Ga", 0.4731, 0.4789, 0.9976], ["Ga", 0.6589, 0.8241, 0.0013], ["Ga", 0.5006, 0.9955, 0.0001], ["Ga", 0.6614, 0.3245, 0.9983], ["Ga", 0.833, 0.6615, 0.0051], ["Ga", 0.8348, 0.174, 0.9978], ["N", 0.161, 0.6693, 0.0152], ["N", 0.3325, 0.9941, 0.0129], ["N", 0.1652, 0.1642, 0.0147], ["N", 0.3351, 0.503, 0.0172], ["N", 0.4958, 0.8254, 0.0141], ["N", 0.495, 0.3265, 0.0119], ["N", 0.6577, 0.6541, 0.0103], ["N", 0.8257, 0.9971, 0.0119], ["N", 0.6651, 0.1627, 0.014], ["N", 0.8266, 0.4921, 0.014], ["N", 0.9968, 0.831, 0.0139], ["N", 0.0088, 0.3356, 0.0131], ["Ga", 0.1657, 0.6681, 0.0558], ["Ga", 0.3331, 0.9994, 0.0545], ["Ga", 0.1673, 0.1672, 0.0554], ["Ga", 0.3332, 0.4999, 0.0571], ["Ga", 0.4988, 0.8327, 0.0558], ["Ga", 0.499, 0.3318, 0.0542], ["Ga", 0.6637, 0.6641, 0.0553], ["Ga", 0.8332, 0.0012, 0.0547], ["Ga", 0.6666, 0.1661, 0.0551], ["Ga", 0.8324, 0.4972, 0.0558], ["Ga", 0.002, 0.8345, 0.0556], ["Ga", 0.0023, 0.3338, 0.0548], ["N", 0.0, 0.5, 0.0692], ["N", 0.1667, 0.8333, 0.0692], ["N", 0.0, 0.0, 0.0692], ["N", 0.1667, 0.3333, 0.0692], ["N", 0.3333, 0.6667, 0.0692], ["N", 0.3333, 0.1667, 0.0692], ["N", 0.5, 0.5, 0.0692], ["N", 0.6667, 0.8333, 0.0692], ["N", 0.5, 0.0, 0.0692], ["N", 0.6667, 0.3333, 0.0692], ["N", 0.8333, 0.6667, 0.0692], ["N", 0.8333, 0.1667, 0.0692], ["Ga", 0.0, 0.5, 0.1111], ["Ga", 0.1667, 0.8333, 0.1111], ["Ga", 0.0, 0.0, 0.1111], ["Ga", 0.1667, 0.3333, 0.1111], ["Ga", 0.3333, 0.6667, 0.1111], ["Ga", 0.3333, 0.1667, 0.1111], ["Ga", 0.5, 0.5, 0.1111], ["Ga", 0.6667, 0.8333, 0.1111], ["Ga", 0.5, 0.0, 0.1111], ["Ga", 0.6667, 0.3333, 0.1111], ["Ga", 0.8333, 0.6667, 0.1111], ["Ga", 0.8333, 0.1667, 0.1111], ["N", 0.1667, 0.6667, 0.1248], ["N", 0.3333, 1.0, 0.1248], ["N", 0.1667, 0.1667, 0.1248], ["N", 0.3333, 0.5, 0.1248], ["N", 0.5, 0.8333, 0.1248], ["N", 0.5, 0.3333, 0.1248], ["N", 0.6667, 0.6667, 0.1248], ["N", 0.8333, 1.0, 0.1248], ["N", 0.6667, 0.1667, 0.1248], ["N", 0.8333, 0.5, 0.1248], ["N", 0.0, 0.8333, 0.1248], ["N", 1.0, 0.3333, 0.1248], ["Ga", 0.1667, 0.6667, 0.1666], ["Ga", 0.3333, 1.0, 0.1666], ["Ga", 0.1667, 0.1667, 0.1666], ["Ga", 0.3333, 0.5, 0.1666], ["Ga", 0.5, 0.8333, 0.1666], ["Ga", 0.5, 0.3333, 0.1666], ["Ga", 0.6667, 0.6667, 0.1666], ["Ga", 0.8333, 1.0, 0.1666], ["Ga", 0.6667, 0.1667, 0.1666], ["Ga", 0.8333, 0.5, 0.1666], ["Ga", 0.0, 0.8333, 0.1666], ["Ga", 1.0, 0.3333, 0.1666], ["N", 0.0, 0.5, 0.1803], ["N", 0.1667, 0.8333, 0.1803], ["N", 0.0, 0.0, 0.1803], ["N", 0.1667, 0.3333, 0.1803], ["N", 0.3333, 0.6667, 0.1803], ["N", 0.3333, 0.1667, 0.1803], ["N", 0.5, 0.5, 0.1803], ["N", 0.6667, 0.8333, 0.1803], ["N", 0.5, 0.0, 0.1803], ["N", 0.6667, 0.3333, 0.1803], ["N", 0.8333, 0.6667, 0.1803], ["N", 0.8333, 0.1667, 0.1803], ["Ga", 0.0, 0.5, 0.2221], ["Ga", 0.1667, 0.8333, 0.2221], ["Ga", 0.0, 0.0, 0.2221], ["Ga", 0.1667, 0.3333, 0.2221], ["Ga", 0.3333, 0.6667, 0.2221], ["Ga", 0.3333, 0.1667, 0.2221], ["Ga", 0.5, 0.5, 0.2221], ["Ga", 0.6667, 0.8333, 0.2221], ["Ga", 0.5, 0.0, 0.2221], ["Ga", 0.6667, 0.3333, 0.2221], ["Ga", 0.8333, 0.6667, 0.2221], ["Ga", 0.8333, 0.1667, 0.2221], ["N", 0.1667, 0.6667, 0.2358], ["N", 0.3333, 1.0, 0.2358], ["N", 0.1667, 0.1667, 0.2358], ["N", 0.3333, 0.5, 0.2358], ["N", 0.5, 0.8333, 0.2358], ["N", 0.5, 0.3333, 0.2358], ["N", 0.6667, 0.6667, 0.2358], ["N", 0.8333, 1.0, 0.2358], ["N", 0.6667, 0.1667, 0.2358], ["N", 0.8333, 0.5, 0.2358], ["N", 0.0, 0.8333, 0.2358], ["N", 1.0, 0.3333, 0.2358], ["H", 0.3333, 1.0, 0.2576], ["H", 0.1667, 0.1667, 0.2576], ["H", 0.3333, 0.5, 0.2576], ["H", 0.5, 0.8333, 0.2576], ["H", 0.6667, 0.6667, 0.2576], ["H", 0.6667, 0.1667, 0.2576], ["H", 0.8333, 0.5, 0.2576], ["H", 0.0, 0.8333, 0.2576], ["H", 1.0, 0.3333, 0.2576], ["Si", 0.1268, 0.5718, 0.9463], ["N", 0.8482, 0.2385, 0.9609], ["O", 0.2472, 0.5815, 0.9685], ["N", 0.4525, 0.0937, 0.684], ["Si", 0.0759, 0.9728, 0.7072], ["Si", 0.9621, 0.7367, 0.667], ["O", 0.6928, 0.896, 0.8349], ["N", 0.437, 0.27, 0.8389], ["B", 0.1605, 0.7253, 0.7855], ["O", 0.5213, 0.453, 0.8746], ["B", 0.2037, 0.8364, 0.9312], ["O", 0.872, 0.8497, 0.9184], ["B", 0.9601, 0.1709, 0.853], ["O", 0.2354, 0.2061, 0.8085], ["O", 0.1107, 0.8718, 0.7257], ["O", 0.0777, 0.2658, 0.8689], ["Si", 0.6513, 0.3904, 0.7697], ["O", 0.7893, 0.361, 0.6895], ["O", 0.9878, 0.8833, 0.6793], ["N", 0.1597, 0.8693, 0.9575], ["B", 0.8424, 0.507, 0.8132], ["Si", 0.2621, 0.4364, 0.9355], ["B", 0.7991, 0.2761, 0.8388], ["Si", 0.9349, 0.2687, 0.9284], ["Si", 0.8567, 0.9259, 0.7469], ["O", 0.1908, 0.4121, 0.6372], ["O", 0.2994, 0.7764, 0.6304], ["N", 0.6331, 0.6504, 0.9102], ["O", 0.6632, 0.3103, 0.9596], ["N", 0.6977, 0.4491, 0.7338], ["N", 0.2487, 0.2893, 0.9199], ["O", 0.7485, 0.9673, 0.9449], ["N", 0.8812, 0.8079, 0.8189], ["N", 0.8609, 0.3829, 0.8133], ["N", 0.5729, 0.1097, 0.6371], ["Si", 0.8464, 0.2501, 0.6887], ["O", 0.423, 0.7216, 0.8214], ["O", 0.2322, 0.9275, 0.909], ["Si", 0.3919, 0.6204, 0.8489], ["O", 0.558, 0.734, 0.9547], ["Si", 0.0938, 0.4948, 0.7484], ["O", 0.1156, 0.3778, 0.8151], ["N", 0.5535, 0.0098, 0.7337], ["N", 0.1038, 0.5786, 0.7807], ["N", 0.841, 0.7811, 0.7583], ["O", 0.2105, 0.1067, 0.6938], ["B", 0.5575, 0.584, 0.8834], ["N", 0.5709, 0.933, 0.6774], ["N", 0.6246, 0.1717, 0.8331], ["Si", 0.6544, 0.6137, 0.6604], ["Si", 0.0942, 0.4523, 0.6563], ["Si", 0.0122, 0.7755, 0.8306], ["N", 0.4686, 0.3227, 0.7682], ["O", 0.6627, 0.5937, 0.6941], ["N", 0.9653, 0.1368, 0.9156], ["O", 0.816, 0.3423, 0.8659], ["N", 0.8444, 0.1873, 0.7214], ["Si", 0.2123, 0.9742, 0.878], ["O", 0.5899, 0.2357, 0.8868], ["O", 0.7168, 0.8892, 0.7182], ["Si", 0.2657, 0.9067, 0.736], ["N", 0.1905, 0.6163, 0.6715], ["B", 0.4384, 0.3929, 0.8507], ["N", 0.3133, 0.8379, 0.7078], ["N", 0.7964, 0.2909, 0.9165], ["O", 0.9101, 0.622, 0.6908], ["Si", 0.2901, 0.6759, 0.7019], ["N", 0.8269, 0.7063, 0.6429], ["Si", 0.1181, 0.194, 0.8956], ["B", 0.7696, 0.7632, 0.9007], ["B", 0.4748, 0.132, 0.6546], ["O", 0.169, 0.0917, 0.8826], ["O", 0.0104, 0.3293, 0.679], ["B", 0.3972, 0.1682, 0.7653], ["O", 0.9842, 0.5149, 0.7283], ["N", 0.7683, 0.022, 0.63], ["O", 0.8662, 0.1917, 0.8389], ["B", 0.2861, 0.2553, 0.9473], ["Si", 0.0077, 0.4088, 0.7971], ["N", 0.529, 0.4755, 0.6431], ["Si", 0.51, 0.1783, 0.8565], ["Si", 0.5677, 0.4645, 0.7156], ["N", 0.8723, 0.9706, 0.6348], ["N", 0.7489, 0.5298, 0.7934], ["O", 0.9829, 0.4713, 0.6366], ["O", 0.5182, 0.9614, 0.9624], ["Si", 0.6028, 0.8102, 0.691], ["O", 0.9293, 0.6069, 0.8322], ["N", 0.4645, 0.3363, 0.691], ["O", 0.7931, 0.781, 0.872], ["Si", 0.3463, 0.7061, 0.9051], ["B", 0.754, 0.2779, 0.9468], ["B", 0.4622, 0.3405, 0.6591], ["O", 0.0833, 0.8497, 0.8605], ["N", 0.4107, 0.2106, 0.6428], ["Si", 0.5702, 0.1106, 0.8003], ["B", 0.9078, 0.2011, 0.7498], ["B", 0.2643, 0.9289, 0.7924], ["O", 0.6423, 0.2366, 0.7759], ["N", 0.0164, 0.998, 0.9607], ["B", 0.1514, 0.9987, 0.9563], ["N", 0.8252, 0.0521, 0.7617], ["O", 0.3605, 0.0307, 0.8611], ["B", 0.3475, 0.1907, 0.8156], ["B", 0.3868, 0.5694, 0.7248], ["N", 0.3548, 0.0977, 0.7383], ["O", 0.318, 0.4282, 0.7791], ["N", 0.0985, 0.4194, 0.9303], ["N", 0.0016, 0.3304, 0.7635], ["Si", 0.7088, 0.0329, 0.7345], ["N", 0.3201, 0.3818, 0.9662], ["Si", 0.7739, 0.7134, 0.79], ["N", 0.4554, 0.4969, 0.7363], ["N", 0.2157, 0.7129, 0.9244], ["O", 0.9471, 0.0393, 0.8518], ["Si", 0.8267, 0.8827, 0.8443], ["N", 0.3867, 0.5847, 0.9194], ["N", 0.6682, 0.774, 0.6605], ["O", 0.6292, 0.7307, 0.7927], ["N", 0.2452, 0.5527, 0.7289], ["O", 0.989, 0.0222, 0.7259], ["N", 0.2685, 0.8462, 0.7683], ["N", 0.1487, 0.8164, 0.8076], ["O", 0.4995, 0.852, 0.9114], ["Si", 0.5802, 0.8311, 0.8095], ["B", 0.4096, 0.4143, 0.7621], ["N", 0.3713, 0.0867, 0.795], ["Si", 0.8437, 0.4884, 0.7128], ["N", 0.4483, 0.6742, 0.7019], ["B", 0.5324, 0.6524, 0.9291], ["Si", 0.6855, 0.0714, 0.6569], ["B", 0.7349, 0.2922, 0.8895], ["Si", 0.902, 0.9888, 0.9357], ["Si", 0.3719, 0.1657, 0.7032], ["Si", 0.5795, 0.89, 0.9424], ["Si", 0.2515, 0.3634, 0.8106], ["B", 0.2014, 0.7203, 0.6515], ["O", 0.1015, 0.7649, 0.6481], ["O", 0.5637, 0.9604, 0.7948], ["O", 0.3018, 0.659, 0.8716], ["N", 0.3588, 0.4535, 0.8384], ["O", 0.5331, 0.67, 0.8668], ["N", 0.2784, 0.133, 0.9584], ["B", 0.8031, 0.8374, 0.6476], ["O", 0.9969, 0.5604, 0.9638], ["Si", 0.4819, 0.9749, 0.7019]]}, "definitions": "The barrier for holes is the channel's valence edge less the insulator's, and that for electrons is the insulator's conduction edge less the channel's. By our own rule, the glass's valence edge passes over one filled level for every 20 anions, which in oxides usually puts it 0.2 to 0.7 eV under the highest, and with nitrogen can put it further. Its conduction edge passes over up to as many empty levels that are spread over fewer than ten atoms.", "run_times": ["r²SCAN and HSE06 on the channel's crystal (4 atoms): 11 s on 16 vCPUs (Intel Xeon).", "melt, quench and vibrations of the glass with PET-MAD, 6 runs (134 atoms): 2,565 to 3,136 s each on 4 vCPUs (AMD EPYC).", "r²SCAN relaxation of the glass in the DFT code, 6 runs (134 atoms): 119 to 272 s each on 16 vCPUs (AMD EPYC).", "levels of the glass in the DFT code, once with HSE06 and twice with dielectric-dependent PBE0, 6 runs (134 atoms): 158 to 208 s each on 16 vCPUs (AMD EPYC).", "melt and quench of the insulator on the channel with PET-MAD, 10 runs (314 atoms): 810 to 2,029 s each on 16 vCPUs (AMD EPYC, Intel Xeon).", "r²SCAN relaxation of the stack in the DFT code, 10 runs (404 atoms): 629 to 1,217 s each on 16 vCPUs (Intel Xeon)."]}